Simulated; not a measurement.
{"formula": "K2Sb2Se3S", "space_group": "P1", "property": "band gap under pressure", "method": {"name": "r²SCAN+rVV10, from cells of slightly less and more volume with the shape and atoms relaxed, at 0 K", "program": "dft", "known_error": "In our tests of r²SCAN on nine mostly stiff crystals without moments, the gap's dE/d ln V was on average 1.0 eV from the measured one and its dE/dP 7 meV per GPa, though a soft crystal's error per GPa can be many times that."}, "notes": ["The slopes leave out spin–orbit coupling, which can change them.", "The remaining notes are on the crystal's structure and ground state.", "The gap in r²SCAN+rVV10 is typically 20 to 30% too narrow, by our tests."], "structure": {"cell": {"a": 6.388, "b": 6.49, "c": 7.116, "alpha": 112.49, "beta": 110.37, "gamma": 91.81}, "sites": [["K", "1a", 0, 0, 0], ["K", "1a", 0.2932, 0.7183, 0.5099], ["Sb", "1a", 0.5618, 0.4598, 0.0246], ["Sb", "1a", 0.7442, 0.2726, 0.511], ["Se", "1a", 0.3568, 0.238, 0.5483], ["Se", "1a", 0.5165, 0.0701, 0.0382], ["Se", "1a", 0.9479, 0.4959, 0.9896], ["S", "1a", 0.7802, 0.6346, 0.4853]], "relaxed_in": "r²SCAN+rVV10", "starting_structure": "a calculated one from the Open Quantum Materials Database"}, "values": {"gap_slope_with_pressure_meV_per_GPa": -128, "gap_slope_with_log_volume_eV": 2.26, "least_direct_gap_slope_with_log_volume_eV": 2.59, "hydrostatic_bulk_modulus_GPa": 17.7}, "ground_state": {"method": "r²SCAN+rVV10", "program": "dft", "energy_above_hull_meV_per_atom": 6, "band_gap_eV": 1.42, "band_gap_with_spin_orbit_eV": 1.37, "magnetic_order": "none"}, "notes_on_the_results": {"notes": ["With 2% less and more volume (steps of 0.02 in ln V), and the shape and atoms relaxed, the pressure changes by +0.37 and −0.33 GPa, which is a bulk modulus of 17.7 GPa. Each 1% of volume changes a by 0.39%, b by 0.42% and c by 0.14%, and the angles too.", "The r²SCAN+rVV10 gap changes by −45 meV when squeezed and by +45 meV when stretched, so dE/d ln V is 2.26 eV and dE/dP is −127.6 meV per GPa.", "The least direct gap changes by −52 meV when squeezed and by +51 meV when stretched, so its dE/d ln V is 2.59 eV and its dE/dP is −146.2 meV per GPa."]}, "run_times": {"this_property": ["r²SCAN+rVV10 relaxation in a fixed cell, 11 runs (8 atoms, 180 k-points): from 19 s (1 step) to 87 s (7 steps) on 16 vCPUs (Intel Xeon), summing to 8.8 min.", "r²SCAN+rVV10 single point with band energies, 3 runs (8 atoms, 48 k-points, bands at 80 k-points): 11 to 21 s each on 16 vCPUs (Intel Xeon), summing to 48 s.", "Together these used 2.5 vCPU-hours."]}}